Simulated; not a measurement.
{"formula": "C9H13N5O6", "space_group": "P-1", "property": "refractive index and optical absorption", "method": {"name": "r²SCAN+rVV10 by independent particles, moved to HSE06's gap, without excitons, local fields, phonons or spin–orbit coupling", "program": "dft", "known_error": "In our tests on three crystals of molecules or rare-gas atoms the refractive index was 6 to 9% too high, partly because their relaxed cells are denser than the measured ones."}, "notes": ["Local fields, which are strong in a molecule or a molecular ion, would lower the index most along its bonds, and can halve the birefringence, though they hardly changed a carbonate's.", "The onsets rest on HSE06's gap, which is too narrow in such crystals, and leave out excitons, which lower a real edge and so take back much of that error, or reverse it. In our two tests, that gap lay 0.3 and 0.4 eV above the measured edge of absorption.", "Coordinates of k are in the reciprocal axes of the conventional cell.", "The remaining notes are on the crystal's structure and ground state.", "In a crystal of molecules, the gap in r²SCAN+rVV10 was typically 35 to 45% narrower than by G₀W₀ in our tests."], "values": {"refractive_index_at_long_wavelengths": 1.84, "electronic_permittivity": 3.39, "refractive_index_at_589_nm": 1.95, "refractive_index_at_589_nm_by_polarisation": {"at 24° from a": 1.54, "at 20° from b": 1.94, "at 33° from c": 2.29}, "birefringence_at_long_wavelengths": 0.578, "birefringence_at_589_nm": 0.748, "abbe_number": 8.1, "onset_of_direct_absorption_at_1_per_μm_eV": 3.2, "onset_above_band_gap_eV": 0.16, "onset_of_direct_absorption_at_10_per_μm_eV": 3.21, "direct_absorption_at_589_nm_per_μm": 0, "efficiency_of_an_ideal_solar_cell_0.5_μm_thick_by_direct_absorption_percent": 2.6}, "structure": {"cell": {"a": 6.806, "b": 8.094, "c": 11.496, "alpha": 111.8, "beta": 91.27, "gamma": 103.98}, "sites": [["C", "2i", 0.0209, 0.2099, 0.2941], ["C", "2i", 0.0904, 0.4736, 0.2413], ["C", "2i", 0.0875, 0.9891, 0.7458], ["C", "2i", 0.1311, 0.3177, 0.4138], ["C", "2i", 0.1989, 0.5864, 0.3579], ["C", "2i", 0.2235, 0.5085, 0.4469], ["C", "2i", 0.2923, 0.7874, 0.384], ["C", "2i", 0.3372, 0.6237, 0.57], ["C", "2i", 0.4694, 0.5757, 0.8524], ["H", "2i", 0.023, 0.0494, 0.6892], ["H", "2i", 0.0734, 0.789, 0.8757], ["H", "2i", 0.0681, 0.5224, 0.1676], ["H", "2i", 0.08, 0.0653, 0.8455], ["H", "2i", 0.2277, 0.3231, 0.571], ["H", "2i", 0.2491, 1.0067, 0.7328], ["H", "2i", 0.228, 0.8194, 0.3096], ["H", "2i", 0.2581, 0.8774, 0.474], ["H", "2i", 0.3558, 0.1725, 0.0251], ["H", "2i", 0.4061, 0.3488, 0.9659], ["H", "2i", 0.4116, 0.7687, 0.5903], ["H", "2i", 0.4582, 0.2487, 0.6901], ["H", "2i", 0.482, 0.2043, 0.2107], ["O", "2i", 0.1401, 0.232, 0.4918], ["O", "2i", 0.1658, 0.7031, 0.0569], ["O", "2i", 0.2244, 0.9415, 1.0063], ["O", "2i", 0.3835, 0.9595, 0.1784], ["O", "2i", 0.3853, 0.4103, 0.8267], ["O", "2i", 0.492, 0.1707, 0.6094], ["N", "2i", 0.0086, 0.2928, 0.2135], ["N", "2i", 0.258, 0.8653, 0.0816], ["N", "2i", 0.3507, 0.5505, 0.6517], ["N", "2i", 0.4169, 0.3075, 0.0392], ["N", "2i", 0.4536, 0.656, 0.7654]], "relaxed_in": "r²SCAN+rVV10", "starting_structure": "a measured one from the Crystallography Open Database"}, "ground_state": {"method": "r²SCAN+rVV10", "program": "dft", "energy_above_hull_meV_per_atom": 307, "magnetic_order": "none"}, "notes_on_the_results": {"notes": ["Every transition is moved up by 0.76 eV, which makes the least direct gap 3.20 eV, as in HSE06. The band gap in HSE06 is 3.04 eV, and without phonons nothing is absorbed between the two.", "The transition across r²SCAN+rVV10's least direct gap, at a point near k = (0.21, 0.33, −0.18), is weak: its Kane energy 2|p|²/m is 0.59 eV, as a mean over polarisations. The first transition at that point whose mean Kane energy is 1 eV or more lies 2.74 eV higher. But absorption is strong just above that gap, so the transition across the least direct gap doesn't describe the edge.", "Some polarisation reaches 1 per μm at 3.20 eV, and at 3.96 eV all of them do, a spread of 0.76 eV. The first polarisation lies at 47° from c and the last at 26° from a, 72° apart.", "Up to 10 eV, the mean ε₂, smoothed by 0.1 eV, has 6 peaks, of which the lowest in energy and the most prominent are 3.9 at 3.5 eV, 3.7 at 4.2 eV, 2.5 at 6.5 eV and 1.7 at 8.1 eV.", "Sunlight (AM1.5G) offers 1.6 mA/cm² above the band gap of 3.04 eV, of which a film 500 nm thick on a mirror, with no reflection at its front, absorbs 1.1 by direct transitions. With only the radiative loss of a perfect absorber with that gap, a film's efficiency would be 2.6%.", "The remaining notes are on the crystal's structure and ground state.", "Its volume ends 7% smaller than in the measured structure from which it began. The calculation leaves out thermal and zero-point expansion."]}, "run_times": {"this_property": ["HSE06 single point with band energies (66 atoms, 18 k-points, bands at 8 k-points): 32 s on 32 vCPUs (Intel Xeon).", "r²SCAN+rVV10 single point with independent-particle optics (66 atoms, 36 k-points, 18-point k-mesh for the optics, 257 bands, k·p interpolation between the k-points): 51 s on 16 vCPUs (Intel Xeon).", "r²SCAN+rVV10 single point with independent-particle optics (66 atoms, 36 k-points, 1 k-point for the optics, 83 empty bands): 45 s on 16 vCPUs (Intel Xeon).", "Together these used 43 vCPU-minutes."]}}